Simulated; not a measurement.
{"molecule": "ZrCpMe2", "what": "The cross section and rate for the ionisation of (cyclopentadienyl)dimethylzirconium by electrons, with its polarisability, in the gas", "formula": "C7H11Zr", "ligands": {"Cp": "cyclopentadienyl", "Me": "methyl"}, "about": "Each species is calculated as one molecule in vacuum, in its lowest form found. Molecules are chosen to fill series, and some have never been made.", "series": ["The ions of MCpMe2, in the gas", "The ions of ZrCpX2, in the gas", "The ions of ZrCpₙMe2, in the gas", "The ions of ZrCp₃₋ₙMeₙ, in the gas", "The ions of ZrCpMeₙ, in the gas"], "method": {"structure": "The lowest form found of the neutral, a doublet, from starts that the learned potential OrbMol-v2 proposed. It was relaxed in ωB97X-D3(BJ), in PySCF.", "cross_section": "The binary-encounter-Bethe (BEB) model of Kim and Rudd (Phys. Rev. A 50, 3954), a formula with no fitted constant, on the binding and kinetic energies of Hartree–Fock orbitals from PySCF 2.15.1. Those are in def2-TZVP. The level with the largest share (99%) of the orbital that ωB97X-D3(BJ)'s ion lacks is moved to ωB97M-V's vertical ionisation energy, as is any that lies above that, and the others keep Hartree–Fock's energies, which are often too deep. The rates depend strongly on those levels, so they're rougher than the peak. It's the total over all the ions that a collision gives, but leaves out excitation followed by autoionisation. Orbitals of like energies are listed together. Atoms beyond Ne have that basis uncontracted, and SBKJC core potentials, after Huo and Kim (Chem. Phys. Lett. 319, 576). Ionisation from those cores is left out.", "on_G₀W₀'s_levels": "The same sum, on ωB97X-D3(BJ)'s orbitals in that basis, with their binding energies from PySCF's G₀W₀ (density-fitted, by analytic continuation), and with no level moved. Each estimates a band of the photoelectron spectrum, without spin–orbit coupling, though beyond about 20 eV a real band often breaks up into satellites. Levels that DFT puts deeper than 40 eV only keep DFT's energies, and are marked so. A level's make-up is Löwdin's, in the free atoms' orbitals. Each spin has levels of its own, which only roughly stand for the ion's multiplets.", "dipole_and_polarisability": "ωB97M-V without its VV10 term, in PySCF, with all electrons in x2c-TZVPPall and diffuse functions. The polarisability is the electronic part alone, from the dipole in small static fields."}, "checks_against_measurements": ["On 1 measured peak cross section of a transition metal's compound, BEB on Hartree–Fock's levels is off by 0.30 Å² (2.0%), but that is too few to judge. BEB on G₀W₀'s levels is off by 9.7%.", "The rates, and the cross sections away from the peak, aren't checked.", "On 23 measured first photoelectron bands of transition metals' compounds (mostly closed shells), G₀W₀ is off by a mean of 0.25 eV (2.6%) and at most 0.7 eV, which passes the limit of 5% that was set beforehand. Their deeper levels aren't checked.", "On 16 measured polarisabilities (of hydrides, halides, three metallocenes and OsO4), ωB97M-V is off by a mean of 0.31 Å³ (3.6%), which passes the limit of 6% that was set beforehand, as do its trends. It had no case like this one, so this counts as unchecked."], "vertical_ionisation_energy_eV": {"ωB97M-V": 6.16, "PBE0-D3(BJ)": 6.14, "r²SCAN-D4": 6.17, "B2GP-PLYP-D3(BJ)": 6.15, "CCSD(T)": 6.22}, "Hartree–Fock_orbitals_[binding_eV,kinetic_eV,electrons]": [[7.3, 29.6, 1, "moved to the ionisation energy"], [9.0, 30.3, 2], [9.5, 29.1, 2], [10.2, 30.7, 4], [13.9, 24.5, 8], [14.7, 36.4, 4], [14.9, 25.9, 2], [15.4, 34.1, 4], [19.6, 25.9, 2], [20.5, 35.7, 4], [23.9, 32.6, 4], [26.5, 41.3, 4], [32.1, 39.2, 2], [39.7, 41.1, 2], [40.7, 40.1, 3], [41.3, 40.2, 1], [67.8, 27.6, 2], [305.4, 435.9, 14]], "BEB_cross_section_Å²": {"8 eV": 0.411, "10 eV": 1.05, "12 eV": 2.51, "15 eV": 4.81, "20 eV": 9.59, "30 eV": 16.1, "50 eV": 21.2, "70 eV": 22.1, "100 eV": 21.3, "200 eV": 16.6, "500 eV": 9.65, "1000 eV": 5.82}, "its_peak": {"eV": 70, "Å²": 22.1}, "BEB_rate_coefficient_for_Maxwellian_electrons_m³_per_s": {"kT = 2 eV": {"value": 1.5e-15, "with_the_methods'_highest_and_lowest_ionisation_energies": [1.5e-15, 1.6e-15]}, "kT = 3 eV": {"value": 8.1e-15, "with_the_methods'_highest_and_lowest_ionisation_energies": [8e-15, 8.1e-15]}, "kT = 5 eV": {"value": 4e-14, "with_the_methods'_highest_and_lowest_ionisation_energies": [3.9e-14, 4e-14]}, "kT = 10 eV": {"value": 1.7e-13, "with_the_methods'_highest_and_lowest_ionisation_energies": [1.7e-13, 1.7e-13]}}, "on_G₀W₀'s_levels": {"G₀W₀_levels_[binding_eV,kinetic_eV,electrons,make-up]": [[6.2, 30.0, 1, "73% Zr 4d"], [8.6, 32.4, 2, "88% C 2p"], [9.3, 30.6, 3, "78% C 2p"], [9.5, 31.8, 3, "73% C 2p, 21% Zr 4d"], [13.1, 25.2, 8, "57% C 2p, 38% H 1s"], [13.4, 36.8, 4, "78% C 2p"], [13.5, 27.6, 2, "87% C 2p"], [14.0, 34.5, 4, "71% C 2p, 26% H 1s"], [17.7, 26.3, 2, "56% C 2p, 30% H 1s"], [18.2, 36.5, 4, "48% C 2p, 25% C 2s"], [20.9, 33.4, 4, "50% C 2s, 42% H 1s"], [22.7, 42.1, 4, "54% C 2s, 29% C 2p"], [27.0, 39.7, 2, "62% C 2s, 23% C 2p"], [35.6, 40.5, 3, "96% Zr 4p"], [36.1, 40.4, 3, "96% Zr 4p"], [59.9, 27.8, 2, "95% Zr 4s", "DFT's"], [279.4, 435.5, 14, "99% C 1s", "DFT's"]], "BEB_cross_section_Å²": {"8 eV": 0.392, "10 eV": 1.33, "12 eV": 2.98, "15 eV": 6.05, "20 eV": 11.5, "30 eV": 18.8, "50 eV": 24.2, "70 eV": 25.0, "100 eV": 23.9, "200 eV": 18.5, "500 eV": 10.7, "1000 eV": 6.41}, "its_peak": {"eV": 68, "Å²": 25.0}, "BEB_rate_coefficient_for_Maxwellian_electrons_m³_per_s": {"kT = 2 eV": 1.8e-15, "kT = 3 eV": 9.6e-15, "kT = 5 eV": 4.7e-14, "kT = 10 eV": 2e-13}, "agreement": "Its first level, at 6.20 eV, is 1% above ωB97M-V's vertical ionisation energy. Its peak is 13% above that on Hartree–Fock's levels, and its rate at kT = 3 eV is 19% above theirs."}, "in_ωB97M-V": {"dipole_moment_D": 1.38, "mean_polarisability_Å³": 19.0}, "atoms_in_ωB97X-D3(BJ)_Å": "Zr 0.000 0.000 0.000; C -2.106 -1.118 -0.712; C -2.310 0.253 -0.999; C -2.327 0.963 0.229; C -2.134 0.031 1.278; C -1.976 -1.260 0.699; H -2.035 -1.922 -1.445; H -2.430 0.691 -1.991; H -2.463 2.039 0.342; H -2.089 0.265 2.342; H -1.840 -2.196 1.242; C 1.120 0.702 1.817; H 2.203 0.512 1.681; H 0.997 1.799 1.931; H 0.828 0.247 2.780; C 1.163 -1.197 -1.505; H 1.054 -0.740 -2.510; H 2.241 -1.161 -1.252; H 0.886 -2.260 -1.606", "run_times": ["ωB97X-D3(BJ) relaxations of a neutral species, with its vibrations, and its single points in four functionals and with spin–orbit coupling, and its ions at that structure, its Hartree–Fock orbitals and its dipole in small fields, in PySCF (19 atoms): 1,809 s on 8 vCPUs (AMD EPYC).", "ωB97X-D3(BJ) single points of a neutral and its cation, with the neutral's Hartree–Fock orbitals and G0W0 levels, in PySCF (19 atoms): 234 s on 8 vCPUs (Intel Xeon)."]}